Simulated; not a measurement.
{"formula": "KV6O11", "space_group": "P2_1", "property": "band gap", "method": {"name": "HSE06, without phonons or spin–orbit coupling", "program": "dft", "known_error": "In our tests on seven magnetic oxides of Ti or V, HSE06's gap was 0.9 to 2.2 eV wider than the measured one."}, "notes": ["The least direct gap is taken within one spin.", "HSE06 can hold up moments and open a false gap in a compound that is really a metal, as many with one d electron or a mixed valence are.", "Coordinates of k are in the reciprocal axes of the conventional cell.", "The remaining notes are on the crystal's structure and ground state.", "r²SCAN+U can choose the wrong magnetic order, or give one to a crystal that really has none.", "With a U, an order of the d orbitals can distort a crystal far more than it really does."], "structure": {"cell": {"a": 5.724, "b": 13.165, "c": 5.804, "beta": 119.03}, "sites": [["K", "2a", 0.1682, 0, 0.3344], ["V", "2a", 0.0032, 0.2503, 0.4933], ["V", "2a", 0.0072, 0.7521, 0.0138], ["V", "2a", 0.167, 0.5018, 0.3343], ["V", "2a", 0.486, 0.2505, 0.4914], ["V", "2a", 0.4979, 0.6056, 0.9962], ["V", "2a", 0.4981, 0.8977, 0.9989], ["O", "2a", 0.1509, 0.673, 0.8322], ["O", "2a", 0.1619, 0.3259, 0.8343], ["O", "2a", 0.1624, 0.3399, 0.3161], ["O", "2a", 0.1697, 0.6632, 0.3304], ["O", "2a", 0.1997, 0.0003, 0.8559], ["O", "2a", 0.3225, 0.1733, 0.169], ["O", "2a", 0.325, 0.8262, 0.6435], ["O", "2a", 0.3323, 0.8258, 0.1691], ["O", "2a", 0.3338, 0.172, 0.6564], ["O", "2a", 0.3377, 0.4991, 0.6749], ["O", "2a", 0.3439, 0.5001, 0.1431]], "relaxed_in": "r²SCAN+U (U = 1 eV on V)", "starting_structure": "a calculated one from the Materials Project"}, "values": {"band_gap_eV": 1.58, "gap_type": "indirect, but nearly direct", "valence_top_at": "zone-boundary point k = (0.5, 0, 0)", "conduction_bottom_at": "zone-boundary point k = (0.5, 0, −0.5)", "least_direct_gap_eV": 1.61, "least_direct_gap_at": "zone-boundary point k = (0.5, 0, 0)", "sizes_of_the_largest_moments_within_atomic_spheres_μB": {"V": 1.49}}, "ground_state": {"method": "r²SCAN+U", "program": "dft", "energy_above_hull_meV_per_atom": 10, "band_gap_eV": 0.42, "magnetic_order": "ferromagnetic"}, "notes_on_the_results": {"notes": ["Both edges belong to the majority spin.", "The remaining notes are on the crystal's structure and ground state.", "The crystal's structure is within 0.1 Å of space group Cmc2_1.", "The crystal's relaxation began in space group P6_3/mmc with 36 atoms in the primitive cell, and didn't keep that symmetry."]}, "run_times": {"this_property": ["HSE06 single point with band energies (36 atoms, 20 k-points, bands at 9 k-points, spin-polarised): 5.8 min on 16 vCPUs (AMD EPYC)."]}}